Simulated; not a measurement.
{"formula": "RaYCuFeO5", "space_group": "P4mm", "property": "relaxed structure and formation energy", "method": {"name": "r²SCAN+U (U = 3 eV on Cu and 2.5 eV on Fe)", "program": "dft", "known_error": "On oxides, oxysalts and halides of mono- and divalent Cu in our tests, each left out of the fit of its elements' energies, it missed measured formation enthalpies by 0.02 eV per atom on average."}, "notes": ["One compound that might be among its lowest competing phases, Ra₁₄Y₇Cu₂₀O₄₂ (structure by analogy, space group P1, with 83 atoms in its primitive cell), went uncalculated, so the energy above the hull may be too low.", "DFT took every step of the relaxation. No distortion of lower symmetry was looked for, except any that an order of spins or orbitals brings, so the crystal may be unstable against one.", "The values with spin–orbit coupling rest on a further run, with no atom moved and the spins started along c. All the others leave it out.", "The hull is built from a list of measured and predicted phases of these elements, in the same method. Most of those were relaxed by a learned potential and then loosely by DFT, which in a few left the potential's cell as it was.", "The energies of the metals with a U, and of O₂, F₂ and Cl₂, each have a shift that is fitted to measured formation enthalpies.", "A label such as O1 counts that element's sites, in the structure's order.", "Our list of phases has no other structure of this formula, so none was compared.", "Nearly all the compounds of Ra from which the hull is built are copies of like elements' compounds, so a missing competing phase is likelier than usual.", "Radium has no stable isotope, so this crystal is radioactive.", "Its gap is called direct or indirect in the zone of the magnetic cell, which is twice as large as the crystal's primitive cell and folds its bands.", "In our tests on ten oxides and oxychlorides of divalent Cu, the gap in r²SCAN with a U missed measured ones by 0.4 eV on average, and was from 1.0 too narrow to 0.4 too wide.", "r²SCAN+U can choose the wrong magnetic order, or give one to a crystal that really has none.", "Where Cu is beyond divalent, the gap and the moments can be false: r²SCAN with a U gave both to LaCuO₃, whose films are paramagnetic metals (Wang et al., arXiv:2504.07369, 2025)."], "caution": "Some of these results are doubtful; see the notes after them.", "values": {"formation_energy_eV_per_atom": -2.432, "energy_above_hull_meV_per_atom": 0, "band_gap_eV": 1.11, "gap_is_direct": false, "least_direct_gap_eV": 1.59, "density_g_per_cm3": 7.14, "volume_Å3_per_atom": 13.3, "magnetic_order": "antiferromagnetic", "kind_of_order_is_decided_in_this_method": true, "net_moment_μB_per_formula_unit": 0.0, "formation_energy_with_spin_orbit_eV_per_atom": -2.432, "band_gap_with_spin_orbit_eV": 1.1, "dimensions_of_bonding": 3, "is_polar": true, "nearest_neighbours_Å": {"Fe–O": 1.85, "Cu–O": 1.95, "Y–O": 2.38, "Ra–O": 2.78}, "neighbours": {"Ra": "12 O (4 at 2.78, 4 at 3.00 and 4 at 3.43 Å) [distorted RaO₁₂ cuboctahedron]", "Y": "8 O (4 at 2.38 and 4 at 2.42 Å) [YO₈ cube]", "Cu": "5 O (4 at 1.95 and 1 at 2.57 Å)", "Fe": "5 O (1 at 1.85 and 4 at 2.01 Å) [FeO₅ square pyramid]", "O1": "1 Fe at 1.85 Å, 1 Cu at 2.57 Å and 4 Ra at 2.78 Å", "O2": "2 Cu at 1.95 Å (169° apart), 2 Y at 2.42 Å and 2 Ra at 3.00 Å", "O3": "2 Fe at 2.01 Å (150° apart), 2 Y at 2.38 Å and 2 Ra at 3.43 Å"}, "shortest_distances_of_other_pairs_Å": {"Y–Cu": 3.19, "Y–Fe": 3.33, "Ra–Cu": 3.46, "Cu–Fe": 3.51, "Ra–Fe": 3.59, "Ra–Y": 3.73, "Ra–Ra": 3.88, "Y–Y": 3.88, "Cu–Cu": 3.88, "Fe–Fe": 3.88}, "lowest_mixture_of_other_formulas": [{"formula": "RaYFeO4", "space_group": "Pnma", "share_of_atoms": 0.778, "formation_energy_eV_per_atom": -2.894, "structure_is_by_analogy": true}, {"formula": "CuO", "space_group": "C2/c", "share_of_atoms": 0.222, "formation_energy_eV_per_atom": -0.813, "structure_is_from": "the Materials Project"}], "energy_above_that_mixture_meV_per_atom": -1}, "structure": {"cell": {"a": 3.884, "c": 7.931}, "sites": [["Ra", "1a", 0, 0, 0], ["Y", "1a", 0, 0, 0.4708], ["Cu", "1b", 0.5, 0.5, 0.266], ["Fe", "1b", 0.5, 0.5, 0.7089], ["O", "1b", 0.5, 0.5, 0.942], ["O", "2c", 0.5, 0, 0.2885], ["O", "2c", 0.5, 0, 0.6433]], "relaxed_in": "r²SCAN+U (U = 3 eV on Cu and 2.5 eV on Fe)", "before_relaxation": {"source": "a guess, made by putting other elements into another crystal's structure, with its cell estimated from like compounds, by learned potentials and a fit to DFT's volumes", "space_group": "P4mm", "cell": {"a": 3.915, "c": 7.712}, "sites": [["Ra", "1a", 0, 0, 0], ["Y", "1a", 0, 0, 0.4653], ["Cu", "1b", 0.5, 0.5, 0.258], ["Fe", "1b", 0.5, 0.5, 0.7078], ["O", "1b", 0.5, 0.5, 0.9416], ["O", "2c", 0.5, 0, 0.2785], ["O", "2c", 0.5, 0, 0.6404]]}}, "notes_on_the_results": {"notes": ["Through its 12 O, Ra shares faces with 4 Ra, 2 Y, 4 Cu and 4 Fe, and corners with 4 Ra and 8 Y. Through its 8 O, Y shares faces with 2 Ra, edges with 4 Y, 4 Cu and 4 Fe, and corners with 8 Ra. Through its 5 O, Cu shares faces with 4 Ra, edges with 4 Y, and corners with 4 Cu (Cu–O–Cu 169°) and 1 Fe. Through its 5 O, Fe shares faces with 4 Ra, edges with 4 Y, and corners with 1 Cu and 4 Fe (Fe–O–Fe 150°).", "The formation energy is relative to bcc Ra, hcp Y (ferromagnetic in r²SCAN, unlike the real metal; the moments lower that metal by about 40 meV per Y atom), Cu's fitted energy, Fe's fitted energy and O₂'s fitted energy.", "The relaxed crystal is itself among the listed phases, one built by analogy with a form of BaYCuFeO₅.", "Occupations of the d shells' natural orbitals, out of 1 for each spin, with U = 3 eV on Cu and 2.5 eV on Fe: Cu, majority 1.00 × 3, 0.98, 0.97 and minority 1.00 × 3, 0.97, 0.44; Fe, majority 1.00 × 3, 0.99, 0.98 and minority 0.26, 0.25, 0.17 × 2, 0.08.", "The electrons with a U may settle in several states, and this is the lowest that a search found in this cell."]}, "run_times": {"relaxation_and_ground_state": ["r²SCAN+U single point, 20 runs: from 26 s (9 atoms, 216 k-points, light settings) to 2.8 min (9 atoms, 810 k-points, spin-polarised) on 4 vCPUs (Intel Xeon), summing to 22 min.", "r²SCAN+U single point, 4 runs (spin-polarised, light settings): from 20 s (18 atoms, 144 k-points) to 49 s (36 atoms, 54 k-points) on 16 vCPUs (Intel Xeon), summing to 2.7 min.", "r²SCAN+U search for the lowest filling of the orbitals, 2 runs (spin-polarised, light settings): 20 s (18 atoms, 9 k-points) and 58 s (9 atoms, 18 k-points) on 4 vCPUs (Intel Xeon).", "r²SCAN+U relaxation (9 atoms, 300 k-points, spin-polarised, 12 steps): 2.6 min on 16 vCPUs (Intel Xeon).", "r²SCAN+U relaxation (18 atoms, 32 k-points, spin-polarised, 8 steps): 4.8 min on 4 vCPUs (Intel Xeon).", "r²SCAN+U single point with band energies, 3 runs (18 atoms, 147 k-points, spin-polarised): from 37 s (bands at 8 k-points) to 51 s (bands at 52 k-points) on 16 vCPUs (Intel Xeon), summing to 2.3 min.", "r²SCAN+U single point with band energies (18 atoms, 32 k-points, bands at 11 k-points, spin-polarised): 74 s on 4 vCPUs (Intel Xeon).", "r²SCAN+U+SOC single point with band energies (18 atoms, 32 k-points, bands at 11 k-points): 93 s on 16 vCPUs (Intel Xeon).", "Together these used 4.4 vCPU-hours."]}}